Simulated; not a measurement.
{"formula": "ZnAu2F8", "space_group": "P2_1/c", "property": "point defect", "of": {"defect": "Zn vacancy"}, "method": {"name": "r²SCAN supercell at one k-point, searched from several starting structures in PBEsol, corrected for its size, and set against HSE06's band edges", "program": "VASP 6.6.1, with our DFT code for the band edges and the permittivity, and pydefect 0.10.1 for the correction", "known_error": "This sort of defect wasn't checked systematically, but donors' levels deeper than 0.1 eV were 0.4 eV from measured ones on average, and anion vacancies' 0.6 eV, and localised holes were up to 0.8 eV too deep; formation energies were 0.5 eV off for Schottky and Frenkel pairs, nearly all in halides, and a like calculation of neutral oxygen vacancies was 0.8 eV off."}, "notes": ["Charges from +2 to −2 were calculated, in a supercell of 88 atoms whose images lie 11.0 Å apart. There, at one mean-value k-point, away from Γ, VASP relaxed 33 defect structures with PBEsol, and then, with r²SCAN, the best at each charge that the defect held. A relaxation stops, often at its first step in the second functional, once it is predicted to gain under 4 meV more in the first or 8 meV in the second, and that gain is counted. One that runs out of steps may have up to 50 meV left. The size correction (after Kumagai and Oba) uses a static permittivity of 4.1 to 6.7 by axis.", "The remaining notes are on the crystal's structure and ground state.", "In our tests on compounds of Rh, Ir, Pd, Pt or Au with oxygen or a halogen, the gap in r²SCAN was typically 30 to 50% narrower than HSE06's, which may itself be too wide."], "caution": "Some of these results are doubtful; see the notes after them.", "values": {"host_band_gap_eV": 3.92, "stable_charges": [0, -1, -2], "further_charges_may_be_stable": true, "transition_levels": [{"charges": "0/-1", "above_valence_band_eV": null, "below_conduction_band_eV": null}, {"charges": "-1/-2", "above_valence_band_eV": 2.5, "below_conduction_band_eV": 1.42, "kind": "hole localised at the defect"}], "formation_energy_with_fermi_level_at_valence_band_top_eV": {"0": null, "-1": 3.7, "-2": 6.2}, "formation_energy_with_fermi_level_in_mid_gap_eV": 1.74, "growth_for_these_energies": {"favours_the_defect": "most", "chemical_potentials_from_elements_at_0_K_eV": {"Zn": -6.0}, "in_equilibrium_with": ["F₂ gas at 1000 K and 1 bar", "solid AuF₃ from the Materials Project"]}, "opposite_growth": {"chemical_potentials_from_elements_at_0_K_eV": {"Zn": -4.56}, "in_equilibrium_with": ["elemental Au", "solid ZnF₂ from the Materials Project"], "adds_to_formation_energy_eV": 1.44}, "unpaired_electrons": {"-1": 1, "-2": 0}, "capture_of_a_carrier": {"charge_before": -1, "captures": "electron", "zero_phonon_line_eV": 1.42, "relaxation_energy_eV": 0.6, "mean_phonon_energy_meV": 61, "huang_rhys_factor": 9.9, "classical_barrier_to_nonradiative_capture_eV": 0.27, "emission_peak_if_radiative_eV": 0.81, "emission_width_at_300_K_eV": 0.5}}, "structure": {"cell": {"a": 5.517, "b": 5.509, "c": 10.777, "beta": 109.73}, "sites": [["Zn", "2a", 0, 0, 0], ["Au", "4e", 0.3673, 0.2057, 0.3367], ["F", "4e", 0.0674, 0.1004, 0.1914], ["F", "4e", 0.1657, 0.2052, 0.4561], ["F", "4e", 0.329, 0.6902, 0.5199], ["F", "4e", 0.4357, 0.7006, 0.2783]], "relaxed_in": "r²SCAN", "starting_structure": "a measured one from the Crystallography Open Database"}, "ground_state": {"method": "r²SCAN", "program": "our DFT code", "energy_above_hull_meV_per_atom": 0, "magnetic_order": "none"}, "notes_on_the_results": {"notes": ["Aligned by the mean electrostatic potential, HSE06's valence-band top lies 1.06 eV below r²SCAN's, and its conduction-band bottom 0.64 eV above r²SCAN's, whose gap is 2.21 eV with the supercell's settings. These values leave out spin–orbit coupling, which narrows the ground state's gap by 0.09 eV. Unless it is said below, a deep level stays put while those edges move, so its depth changes by that edge's shift.", "The level (0/−1) isn't given: a further hole may well be held like the one before it, but this method can't show how deeply. At the level (−1/−2) the hole is localised on and around one Au (one with 4 F neighbours). Its energy is taken from the orbital that it empties, in the distorted cell with that orbital filled, since r²SCAN would spread it out, and moves with the valence-band top from r²SCAN to HSE06. It isn't known whether the defect can turn positive.", "At a charge of −2, its 6 nearest F (at first 2.00 to 2.04 Å away) move about 0.25 Å outwards. At a charge of −1 the defect has the localised hole. 44% of its orbital is on one Au, with 53% in all on two F nearby. The Au's 4 bonds to F, of 1.91 to 1.97 Å, shorten by between 0.02 and 0.09 Å.", "At a charge of −1 the defect can capture an electron from the conduction-band bottom, which frees 1.42 eV. The atoms then move, by 3.3 amu^½ Å in mass-weighted distance, and give 0.60 eV to phonons, so the emission peaks at 0.81 eV. Of that relaxation, 0.22 eV is the correction for the cell's size, mostly for the ions' polarisation beyond it. The motion and its forces are only those within the cell. By the forces that set off that motion, the phonons' mean energy is 61 meV, and so the Huang–Rhys factor is 9.9. That makes the band 0.45 eV wide at half its height in the cold, and 0.50 eV at 300 K. The two states' parabolas cross 0.27 eV up, which is the classical barrier to capture without light. Any error in HSE06's gap passes into these energies. Stiff modes rule the phonons' mean energy, so the Huang–Rhys factor is a lower bound. The electron is taken from its band's edge, though by this method it first traps itself in this crystal, by 0.80 eV, which would lower the zero-phonon line by as much. In our tests in GaN, this method's emission peaks were 0.15 to 0.9 eV too low.", "At a charge of 0 at least one starting structure didn't settle, or rearranged the whole cell, and is left out. At a charge of 0 or above, the vacancy's holes can bond the anions around it in many ways. So further starting structures brought those anions together, or moved one towards the empty site. The most promising new structures, if any, were also relaxed in r²SCAN, and count where it finds them clearly lower. A still lower one isn't ruled out.", "These further numbers aren't settled. A state at a charge of 0 isn't counted, since this method can't put a further, loosely held hole on the same footing as the trapped first one. If it is counted, then by r²SCAN's own states, at +2, +1, 0, −1 and −2, without the trapped one, (0/−1) lies 1.36 eV above the valence-band top.", "By this method a hole also traps itself in the perfect crystal, by 0.55 eV, so no more than the rest of its depth binds it to the defect.", "These numbers aren't settled, and are only for information. With the Fermi level at the valence-band top, the formation energy came out at 3.45 eV or less at a charge of 0. A bound isn't a run's energy, but that of the next charge with a weakly bound carrier added.", "F₂ is taken as no richer than at 1000 K and 1 bar, and all else is at 0 K. With the Fermi level less than 0.82 eV below the conduction-band bottom its energy is below zero, so it would form until it had pushed the Fermi level back.", "The size correction reaches 1.6 eV, so the energy at a charge of −2 is less sure. HSE06 often makes so wide a gap too narrow, by a few tenths of an eV or, in the widest, by over 2 eV, so levels may lie further from one edge or both than is given, and one just inside the true gap may be missed. The edges' error also passes into the formation energies of charged states, and of those with a shallow or localised carrier.", "The remaining notes are on the crystal's structure and ground state.", "Learned potentials relaxed some other structures of this formula and put them higher, and DFT didn't calculate them, so one may still be lower."]}, "run_times": {"this_property": ["Our DFT code, r²SCAN single point (22 atoms, 36 k-points): 16 s on 4 vCPUs (AMD EPYC).", "Our DFT code, HSE06 single point with band energies (22 atoms, 32 k-points, bands at 1 k-point): 2.0 min on 16 vCPUs (AMD EPYC).", "Our DFT code, r²SCAN single point with band energies (22 atoms, 72 k-points, bands at 4 k-points): 27 s on 4 vCPUs (AMD EPYC).", "Our DFT code, r²SCAN DFPT Γ-point phonons, permittivity and Born charges with their ground state (22 atoms, 48 k-points, further k-points of its own for the field's response): 1.8 min on 16 vCPUs (AMD EPYC).", "pydefect, finite-size charge corrections, 33 runs: 2 to 5 s each on 4 vCPUs, summing to 84 s.", "Its runs, timed or not, include those on the perfect crystal, and any on an element, but not those behind its hull of competing phases."]}}